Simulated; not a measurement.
{"formula": "CuZnP4O12", "space_group": "C2/c", "property": "dielectric response", "method": {"name": "r²SCAN finite displacements for the vibrations and the Born charges, by forces and Berry phases, and HSE06 perturbation theory for the electronic permittivity, at 0 K, in its magnetic order", "program": "dft", "known_error": "In our tests of this method on magnetic insulators in which HSE06 gave a value, most of them with a U, the electronic permittivity was typically 5% from the measured one (12 crystals, whose mean errors reached 10%), and the static one typically 7% (15, many measured at room temperature, whose mean errors reached 21%)."}, "notes": ["Perturbation theory here doesn't take r²SCAN with spin, so the electronic permittivity is HSE06's, on the same structure.", "The indices and the reflectance, at normal incidence, hold well below the gap and above the vibrations, and the polarisability is by Clausius and Mossotti's relation. A single permittivity is a mean over directions, and the single index and the reflectance follow from the mean electronic permittivity. The principal indices are listed lowest first, and the birefringence is their spread.", "Tensors have x along a and y in the plane of a and b, and a Born tensor is that of the atom at its site's listed position, with a row for each direction of the field. An element's sites are numbered in the structure's order.", "The listed frequencies are harmonic, at Γ and transverse, with each degenerate set given once. Stability away from Γ wasn't calculated.", "The remaining notes are on the crystal's structure and ground state.", "r²SCAN can choose the wrong magnetic order, or give one to a crystal that really has none."], "caution": "Some of these results are doubtful; see the notes after them.", "values": {"static_permittivity": 7.11, "electronic_permittivity": 2.69, "ionic_permittivity": 4.42, "refractive_index": 1.64, "principal_refractive_indices": [1.617, 1.647, 1.657], "birefringence": 0.04, "reflectance_below_the_gap": 0.059, "electronic_polarisability_Å3_per_formula_unit": 18.1, "static_permittivity_tensor": [[8.97, 0, 1.76], [0, 5.89, 0], [1.76, 0, 6.45]], "electronic_permittivity_tensor": [[2.62, 0, -0.02], [0, 2.75, 0], [-0.02, 0, 2.71]], "born_charges_e": [{"site": "Cu", "mean": 2.31, "tensor": [[2.03, 0.1, -0.37], [-0.05, 2.28, 0.06], [-0.34, 0.21, 2.6]]}, {"site": "Zn", "mean": 2.58, "tensor": [[2.41, 0, -0.19], [0, 2.69, 0], [0.11, 0, 2.65]]}, {"site": "P1", "mean": 3.59, "tensor": [[3.52, 0.19, 0.21], [-0.35, 3.87, 0.27], [0.11, -0.42, 3.4]]}, {"site": "P2", "mean": 3.76, "tensor": [[3.66, -0.59, 0.39], [-0.25, 3.86, 0.11], [0.09, 0.47, 3.75]]}, {"site": "O1", "mean": -1.49, "tensor": [[-1.18, -0.44, 0.29], [-0.38, -1.93, 0.48], [0.24, 0.56, -1.37]]}, {"site": "O2", "mean": -1.59, "tensor": [[-1.83, -0.07, 0.33], [-0.34, -1.33, 0.43], [0.38, 0.23, -1.61]]}, {"site": "O3", "mean": -1.73, "tensor": [[-1.7, 0.78, -0.55], [0.78, -1.94, 0.72], [-0.49, 0.7, -1.55]]}, {"site": "O4", "mean": -1.74, "tensor": [[-1.49, 0.78, -0.65], [0.69, -1.99, 0.92], [-0.53, 0.85, -1.75]]}, {"site": "O5", "mean": -1.69, "tensor": [[-2.17, -0.66, 0.11], [-0.61, -1.55, 0.41], [0.12, 0.44, -1.33]]}, {"site": "O6", "mean": -1.55, "tensor": [[-1.03, 0.21, 0.15], [0.21, -1.46, -0.85], [0.2, -0.84, -2.16]]}], "infrared_active_frequencies_cm-1": [83, 100, 107, 128, 130, 141, 151, 163, 166, 176, 178, 203, 215, 224, 232, 235, 264, 273, 287, 316, 322, 329, 336, 343, 368, 375, 408, 412, 449, 456, 483, 495, 517, 520, 541, 563, 578, 582, 703, 712, 726, 742, 976, 986, 1010, 1021, 1083, 1085, 1106, 1132, 1259, 1260, 1287, 1333], "permittivity_that_each_adds": [1.13, 0.0, 0.39, 0.09, 0.02, 0.01, 0.02, 0.07, 0.13, 0.17, 0.04, 0.18, 0.06, 0.0, 0.15, 0.22, 0.0, 0.16, 0.01, 0.02, 0.03, 0.03, 0.01, 0.08, 0.0, 0.02, 0.01, 0.01, 0.04, 0.04, 0.19, 0.2, 0.02, 0.02, 0.11, 0.02, 0.0, 0.01, 0.0, 0.03, 0.04, 0.0, 0.19, 0.0, 0.03, 0.18, 0.03, 0.0, 0.03, 0.0, 0.05, 0.02, 0.07, 0.03], "other_optical_frequencies_cm-1": [76, 80, 84, 89, 117, 139, 147, 153, 156, 165, 205, 207, 211, 227, 245, 271, 276, 316, 331, 351, 360, 363, 378, 394, 401, 422, 437, 439, 442, 509, 531, 551, 554, 601, 616, 654, 679, 776, 807, 901, 901, 1040, 1044, 1056, 1060, 1129, 1153, 1245, 1273, 1311, 1313], "highest_polar_longitudinal_frequency_cm-1": 1369}, "structure": {"cell": {"a": 12.212, "b": 8.182, "c": 9.649, "beta": 118.97}, "sites": [["Cu", "4c", 0.25, 0.25, 0], ["Zn", "4e", 0, 0.5563, 0.25], ["P", "8f", 0.0092, 0.2371, 0.474], ["P", "8f", 0.1954, 0.0009, 0.6945], ["O", "8f", 0.0402, 0.3827, 0.4108], ["O", "8f", 0.0377, 0.2546, 0.9091], ["O", "8f", 0.0884, 0.126, 0.1709], ["O", "8f", 0.1307, 0.1222, 0.5478], ["O", "8f", 0.2056, 0.4129, 0.8285], ["O", "8f", 0.2389, 0.0818, 0.8488]], "relaxed_in": "r²SCAN", "starting_structure": "a calculated one from the Materials Project"}, "ground_state": {"method": "r²SCAN", "program": "dft", "energy_above_hull_meV_per_atom": 8, "magnetic_order": "antiferromagnetic"}, "notes_on_the_results": {"notes": ["Of the 4.42 that the ions add to the mean permittivity, 1.13 comes from the vibration at 83 cm⁻¹ (kinetic energy 40% O, 38% Zn and 14% P) and 0.39 from that at 107 cm⁻¹ (42% O, 41% Zn and 14% P). The polar vibrations' mean frequency, weighted by what each adds and taken over inverse squares, is 135 cm⁻¹.", "The lowest optical vibration's kinetic energy is 91% O, and the highest one's 59% O and 41% P.", "Where the gap without exact exchange is narrow or closed, as it is here, HSE06's electronic permittivity can be far off.", "The structure's symmetry forbids piezoelectricity.", "For comparison, the crystal was relaxed again and calculated wholly in PBEsol, with a U of 7 eV on Cu. Its volume there is 0.7% larger. Its gap on the k-mesh is then 2.28 eV. That gives a mean electronic permittivity of 3.01 and a static one of 7.90, with the lowest vibration at 69 cm⁻¹. That relaxation, and any run in PBEsol with phonons or Berry phases, count in this record's times, but not in its values.", "The remaining notes are on the crystal's structure and ground state.", "Without a U, the gap in r²SCAN of a compound with moments on an open d shell can be several times too narrow."]}, "run_times": {"this_property": ["r²SCAN finite-difference Γ-point phonons with their ground state (36 atoms, 60 k-points, spin-polarised): 58 min on 16 vCPUs (Intel Xeon).", "r²SCAN single point with Berry-phase polarisation, 55 runs (36 atoms, 5×5×5 k-mesh, spin-polarised): 55 s to 3.2 min each on 16 vCPUs, summing to 1.8 h.", "HSE06 single point (36 atoms, 18 k-points, spin-polarised): 2.1 min on 16 vCPUs (Intel Xeon).", "HSE06 DFPT permittivity and Born charges with their ground state (36 atoms, 18 k-points, further k-points of its own for the field's response, spin-polarised): 22 min on 32 vCPUs (Intel Xeon).", "PBEsol+U single point, 3 runs (36 atoms, spin-polarised): from 13 s (3×3×3 k-mesh) to 76 s (100 k-points) on 16 vCPUs (Intel Xeon), summing to 1.8 min.", "PBEsol+U search for the lowest filling of the orbitals (36 atoms, 9 k-points, spin-polarised, light settings): 98 s on 4 vCPUs (Intel Xeon).", "PBEsol+U relaxation (36 atoms, 3×3×3 k-mesh, spin-polarised, 10 steps): 50 s on 16 vCPUs (Intel Xeon).", "PBEsol+U single point with band energies, 3 runs (36 atoms, 100 k-points, spin-polarised): from 73 s (bands at 127 k-points) to 1.9 min (bands at 124 k-points) on 16 vCPUs (Intel Xeon), summing to 4.8 min.", "PBEsol+U DFPT Γ-point phonons, permittivity and Born charges with their ground state (36 atoms, 45 k-points, further k-points of its own for the field's response, spin-polarised): 9.1 min on 16 vCPUs (Intel Xeon).", "Together these used 62 vCPU-hours."]}}